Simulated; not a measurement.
{"molecule": "Ru(PhEt)(dmbd)", "what": "The cross section and rate for the ionisation of (2,3-dimethylbutadiene)(ethylbenzene)ruthenium by electrons, with its polarisability, in the gas", "formula": "C14H20Ru", "ligands": {"PhEt": "ethylbenzene", "dmbd": "2,3-dimethylbutadiene"}, "about": "Each species is calculated as one molecule in vacuum, in its lowest form found. Molecules are chosen to fill series, and some have never been made.", "series": ["The ions of Ru(PhEt)L (L neutral), in the gas"], "method": {"structure": "The lowest form found of the neutral, a singlet, from starts that the learned potential OrbMol-v2 proposed. It was relaxed in ωB97X-D3(BJ), in PySCF.", "cross_section": "The binary-encounter-Bethe (BEB) model of Kim and Rudd (Phys. Rev. A 50, 3954), a formula with no fitted constant, on the binding and kinetic energies of Hartree–Fock orbitals from PySCF 2.15.1. Those are in def2-TZVP. The level with the largest share (79%) of the orbital that ωB97X-D3(BJ)'s ion lacks is moved to ωB97M-V's vertical ionisation energy, as is any that lies above that, and the others keep Hartree–Fock's energies, which are often too deep. The rates depend strongly on those levels, so they're rougher than the peak. It's the total over all the ions that a collision gives, but leaves out excitation followed by autoionisation. Orbitals of like energies are listed together. Atoms beyond Ne have that basis uncontracted, and SBKJC core potentials, after Huo and Kim (Chem. Phys. Lett. 319, 576). Ionisation from those cores is left out.", "on_G₀W₀'s_levels": "The same sum, on ωB97X-D3(BJ)'s orbitals in that basis, with their binding energies from PySCF's G₀W₀ (density-fitted, by analytic continuation), and with no level moved. Each estimates a band of the photoelectron spectrum, without spin–orbit coupling, though beyond about 20 eV a real band often breaks up into satellites. Levels that DFT puts deeper than 40 eV only keep DFT's energies, and are marked so. A level's make-up is Löwdin's, in the free atoms' orbitals.", "dipole_and_polarisability": "ωB97M-V without its VV10 term, in PySCF, with all electrons in x2c-TZVPPall and diffuse functions. The polarisability is the electronic part alone, from the dipole in small static fields."}, "checks_against_measurements": ["On 1 measured peak cross section of a transition metal's compound, BEB on Hartree–Fock's levels is off by 0.30 Å² (2.0%), but that is too few to judge. BEB on G₀W₀'s levels is off by 9.7%.", "The rates, and the cross sections away from the peak, aren't checked.", "On 23 measured first photoelectron bands of transition metals' compounds (mostly closed shells), G₀W₀ is off by a mean of 0.25 eV (2.6%) and at most 0.7 eV, which passes the limit of 5% that was set beforehand. Their deeper levels aren't checked.", "On 16 measured polarisabilities (of hydrides, halides, three metallocenes and OsO4), ωB97M-V is off by a mean of 0.31 Å³ (3.6%), which passes the limit of 6% that was set beforehand, as do its trends. It had no case like this one, so this counts as unchecked."], "vertical_ionisation_energy_eV": {"ωB97M-V": 6.6, "PBE0-D3(BJ)": 6.58, "r²SCAN-D4": 6.6, "B2GP-PLYP-D3(BJ)": 6.94}, "Hartree–Fock_orbitals_[binding_eV,kinetic_eV,electrons]": [[7.1, 39.9, 2, "moved to the ionisation energy"], [8.5, 42.3, 2], [8.9, 55.8, 2], [9.3, 49.8, 2], [9.6, 60.1, 2], [10.7, 36.6, 2], [11.1, 35.0, 4], [12.8, 35.7, 2], [12.9, 31.7, 2], [13.4, 31.4, 2], [13.6, 35.9, 4], [14.1, 29.2, 4], [14.1, 34.3, 2], [14.3, 28.2, 2], [14.7, 30.3, 2], [14.9, 26.0, 2], [15.3, 30.6, 2], [15.9, 25.8, 2], [16.2, 30.6, 4], [16.8, 31.8, 2], [16.9, 27.9, 4], [17.8, 34.1, 6], [19.6, 28.0, 2], [22.0, 36.2, 4], [23.1, 38.0, 2], [24.0, 37.8, 4], [25.3, 34.9, 2], [27.1, 38.2, 4], [28.4, 41.7, 2], [29.6, 38.5, 4], [32.1, 38.9, 2], [58.9, 59.5, 6], [86.3, 37.1, 2], [305.7, 435.9, 28]], "BEB_cross_section_Å²": {"8 eV": 0.428, "10 eV": 1.49, "12 eV": 3.29, "15 eV": 6.86, "20 eV": 14.8, "30 eV": 26.6, "50 eV": 36.6, "70 eV": 38.7, "100 eV": 37.7, "200 eV": 30.0, "500 eV": 17.6, "1000 eV": 10.7}, "its_peak": {"eV": 74, "Å²": 38.8}, "BEB_rate_coefficient_for_Maxwellian_electrons_m³_per_s": {"kT = 2 eV": {"value": 2e-15, "with_the_methods'_highest_and_lowest_ionisation_energies": [1.8e-15, 2e-15]}, "kT = 3 eV": {"value": 1.1e-14, "with_the_methods'_highest_and_lowest_ionisation_energies": [1.1e-14, 1.1e-14]}, "kT = 5 eV": {"value": 5.9e-14, "with_the_methods'_highest_and_lowest_ionisation_energies": [5.8e-14, 6e-14]}, "kT = 10 eV": {"value": 2.8e-13, "with_the_methods'_highest_and_lowest_ionisation_energies": [2.7e-13, 2.8e-13]}}, "on_G₀W₀'s_levels": {"G₀W₀_levels_[binding_eV,kinetic_eV,electrons,make-up]": [[6.7, 44.8, 2, "55% C 2p, 37% Ru 4d"], [7.1, 61.5, 2, "79% Ru 4d"], [7.5, 51.0, 2, "54% Ru 4d, 40% C 2p"], [7.8, 53.4, 2, "64% Ru 4d, 32% C 2p"], [8.5, 42.1, 2, "63% C 2p, 32% Ru 4d"], [9.9, 33.7, 2, "81% C 2p"], [10.4, 37.2, 4, "78% C 2p"], [11.8, 36.7, 2, "73% C 2p, 22% H 1s"], [12.1, 38.1, 2, "73% C 2p, 24% H 1s"], [12.2, 32.5, 4, "59% C 2p, 37% H 1s"], [12.7, 35.4, 4, "69% C 2p, 26% H 1s"], [13.0, 30.6, 4, "70% C 2p, 24% H 1s"], [13.4, 29.7, 4, "64% C 2p, 30% H 1s"], [13.9, 26.7, 2, "63% C 2p, 33% H 1s"], [13.9, 30.8, 2, "77% C 2p"], [14.6, 26.2, 2, "71% C 2p, 21% H 1s"], [14.7, 31.5, 4, "70% C 2p, 22% H 1s"], [15.1, 31.1, 4, "71% C 2p, 22% H 1s"], [15.5, 26.6, 2, "69% C 2p, 22% H 1s"], [15.9, 34.4, 6, "59% C 2p, 24% H 1s"], [17.4, 28.6, 2, "57% C 2p, 26% H 1s"], [19.2, 36.8, 4, "42% C 2p, 30% C 2s"], [19.9, 38.5, 2, "51% C 2p, 31% C 2s"], [20.9, 38.8, 4, "44% C 2s, 26% C 2p"], [22.1, 35.5, 2, "43% C 2s, 27% C 2p"], [23.3, 39.2, 4, "55% C 2s, 22% C 2p"], [23.9, 42.6, 2, "58% C 2s, 26% C 2p"], [25.1, 39.2, 4, "65% C 2s"], [26.8, 39.3, 2, "67% C 2s"], [52.1, 59.9, 6, "97% Ru 4p", "DFT's"], [75.6, 37.4, 2, "93% Ru 4s", "DFT's"], [279.7, 435.5, 28, "99% C 1s", "DFT's"]], "BEB_cross_section_Å²": {"8 eV": 0.654, "10 eV": 2.56, "12 eV": 4.97, "15 eV": 10.1, "20 eV": 19.9, "30 eV": 33.6, "50 eV": 44.1, "70 eV": 45.9, "100 eV": 44.1, "200 eV": 34.6, "500 eV": 20.1, "1000 eV": 12.1}, "its_peak": {"eV": 70, "Å²": 45.9}, "BEB_rate_coefficient_for_Maxwellian_electrons_m³_per_s": {"kT = 2 eV": 3.1e-15, "kT = 3 eV": 1.7e-14, "kT = 5 eV": 8.2e-14, "kT = 10 eV": 3.6e-13}, "agreement": "Its first level, at 6.68 eV, is 1% above ωB97M-V's vertical ionisation energy without its spin–orbit shift. Its peak is 18% above that on Hartree–Fock's levels, and its rate at kT = 3 eV is 47% above theirs."}, "in_ωB97M-V": {"dipole_moment_D": 2.43, "mean_polarisability_Å³": 28.3}, "atoms_in_ωB97X-D3(BJ)_Å": "Ru 0.000 0.000 0.000; C 3.121 1.032 -3.311; C 2.465 1.224 -1.941; C 1.329 0.257 -1.711; C 0.003 0.576 -2.135; C -1.063 -0.325 -1.893; C -0.834 -1.590 -1.281; C 0.500 -1.930 -0.919; C 1.575 -1.037 -1.157; H 3.946 1.746 -3.461; H 3.528 0.013 -3.413; H 2.390 1.180 -4.122; H 3.212 1.092 -1.142; H 2.081 2.253 -1.846; H -0.206 1.560 -2.560; H -2.085 -0.020 -2.127; H -1.660 -2.270 -1.076; H 0.692 -2.869 -0.396; H 2.582 -1.300 -0.826; C -1.418 1.236 0.994; C -0.083 1.739 1.206; C 0.331 3.120 0.763; C 0.832 0.792 1.779; C 2.296 1.087 1.994; C 0.266 -0.507 2.049; H -2.075 1.874 0.390; H -1.945 0.714 1.799; H -0.325 3.469 -0.049; H 1.370 3.159 0.406; H 0.236 3.836 1.597; H 2.455 1.542 2.986; H 2.706 1.774 1.241; H 2.878 0.153 1.961; H -0.682 -0.593 2.591; H 0.985 -1.294 2.308", "run_times": ["ωB97X-D3(BJ) relaxations of a neutral species, with its vibrations, and its single points in four functionals and with spin–orbit coupling, and its ions at that structure, its Hartree–Fock orbitals and its dipole in small fields, in PySCF (35 atoms): 3,658 s on 16 vCPUs (AMD EPYC).", "ωB97X-D3(BJ) single points of a neutral and its cation, with the neutral's Hartree–Fock orbitals and G0W0 levels, in PySCF (35 atoms): 1,248 s on 32 vCPUs (AMD EPYC)."]}